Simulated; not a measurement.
{"formula": "TiNi", "space_group": "I4/mmm", "property": "electric field gradients and quadrupole couplings", "method": {"name": "r²SCAN", "program": "our DFT code", "known_error": "In our tests on 74 crystals, none a known magnet or with a U, 83 quadrupole couplings lay typically 10% from the measured ones, but small ones can be far off, and in four salts with nearly degenerate d orbitals Fe's Mössbauer splittings were mostly 1.6 to 3 times too large."}, "notes": ["The gradients are for atoms at rest. Vzz is the tensor's principal value of largest size. A coupling is the size of eQVzz/h, for the isotope's tabulated quadrupole moment Q (Stone, IAEA, INDC(NDS)-0833, 2021). A site's number counts its element's sites in the structure's order.", "The gradient at Ni is less sure than the known error says. In our repeats of gradients over 0.3 × 10²¹ V/m² that passed our other checks, our DFT code's and VASP's sizes differed by over a quarter at 17 of 48 sites of Ni and 12 of 44 of Ir, against 4% of all others.", "The gradients are those of the magnetic state, whose order, uneven filling of the orbitals or slight distortion can give a site a gradient or an asymmetry that the structure's symmetry forbids. Where it makes a site's atoms differ, the largest is given. An NQR line leaves out the hyperfine field of that order, which would split it.", "The remaining notes are on the crystal's structure and ground state.", "r²SCAN can give a metal moments that are too large, or that the real one lacks, and can choose the wrong order."], "caution": "Some of these results are doubtful; see the notes after them.", "structure": {"cell": {"a": 6.094, "c": 11.546}, "sites": [["Ti", "2a", 0, 0, 0], ["Ti", "2b", 0, 0, 0.5], ["Ti", "4c", 0, 0.5, 0], ["Ti", "4d", 0, 0.5, 0.25], ["Ti", "4e", 0, 0, 0.229], ["Ni", "16m", 0.2231, 0.2231, 0.3695]], "relaxed_in": "r²SCAN", "starting_structure": "a calculated one from the Materials Project"}, "values": {"sites": {"Ti1": {"Vzz_1e21_V_per_m2": 1.91, "asymmetry": 0.0, "Vzz_axis": "along c (towards a neighbouring Ti)", "isotope": "49Ti", "quadrupole_coupling_size_MHz": 11.4, "highest_NQR_line_MHz": 2.45}, "Ti2": {"Vzz_1e21_V_per_m2": -0.43, "asymmetry": 0.0, "Vzz_axis": "along c", "isotope": "49Ti", "quadrupole_coupling_size_MHz": 2.56, "highest_NQR_line_MHz": 0.548}, "Ti3": {"Vzz_1e21_V_per_m2": -1.06, "asymmetry": 0.8, "Vzz_axis": "at right angles to c", "isotope": "49Ti", "quadrupole_coupling_size_MHz": 6.33, "highest_NQR_line_MHz": 1.26}, "Ti4": {"Vzz_1e21_V_per_m2": 0.62, "asymmetry": 0.0, "Vzz_axis": "along c", "isotope": "49Ti", "quadrupole_coupling_size_MHz": 3.69, "highest_NQR_line_MHz": 0.791}, "Ti5": {"Vzz_1e21_V_per_m2": 0.5, "asymmetry": 0.0, "Vzz_axis": "along c (towards a neighbouring Ti)", "isotope": "49Ti", "quadrupole_coupling_size_MHz": 3.0, "highest_NQR_line_MHz": 0.642}, "Ni": {"Vzz_1e21_V_per_m2": 1.68, "asymmetry": 0.37, "isotope": "61Ni", "quadrupole_coupling_size_MHz": 6.58, "highest_NQR_line_MHz": 3.37}}}, "ground_state": {"method": "r²SCAN", "program": "our DFT code", "energy_above_hull_meV_per_atom": 47, "magnetic_order": "antiferromagnetic"}, "notes_on_the_results": {"notes": ["At Ni, a coarser mesh of k-points may change the gradient by up to a quarter, or by 0.04 × 10²¹ V/m² where it is small.", "Where the asymmetry is near 1, Vzz's sign and axis say little.", "The remaining notes are on the crystal's structure and ground state.", "The crystal lies 47 meV per atom above another structure of this formula, one from the Materials Project in space group P2_1/m."]}, "run_times": {"this_property": ["Our DFT code, r²SCAN single point with electric field gradients, 2 runs (32 atoms, spin-polarised): 78 s (128 k-points) and 1.7 min (216 k-points) on 16 vCPUs (AMD EPYC)."]}}